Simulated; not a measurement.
{"title": "A matched pair for the selective deposition of HfO₂: Hf(OiPr)₄, with SiMe₂(NMe₂)₂ as the inhibitor, on W(110) and on SiO₂", "precursor": "Hf(OiPr)₄ [tetraisopropoxohafnium]", "inhibitor": "SiMe₂(NMe₂)₂ [bis(dimethylamino)dimethylsilane]", "co-reactant": "H₂O [water]", "series": ["Selective deposition: each precursor, after SiMe₂(NMe₂)₂ [bis(dimethylamino)dimethylsilane], on two surfaces. The first is bare W(110), and the second is amorphous SiO₂ with 4.1 OH per nm²", "Selective deposition: Hf(OiPr)₄ [tetraisopropoxohafnium], after each inhibitor, on two surfaces. The first is bare W(110), and the second is amorphous SiO₂ with 4.1 OH per nm²"], "method": "Plane-wave PAW DFT, on periodic slabs. Learned potentials quenched any glass and proposed the poses and paths, and r²SCAN+rVV10 refined the lowest, so it gives the structures, bond lengths and charges. The other functionals' energies are single points on those structures, with hybrids only where the slab has a gap. A lower pose or path may exist, and only a few sorts of first reaction were searched. On a layer those were up to three sorts at what is left of the surface, and one attack on the inhibitor.", "known_errors": "Such calculations failed our test of whether they predict a measured selectivity. A kinetic rule, which we fixed beforehand, turned their energies into a call of growth on one surface, on the other, or with no selectivity. It was right for 22 of 50 published cases (44%), where always saying “no selectivity” is right for 25. Of the 25 selective cases it got 6 and had 3 backwards, and it called 9 of the other 25 selective. Where all the functionals agreed it was right for 19 of 38. On 24 further cases it got 11, as does that same guess. This tests the slabs, the energies and that rule together, and says nothing of any one energy's accuracy. The simpler comparisons of rates that are given here weren't tested themselves, and neither they nor the methods' agreement should be read as a forecast of whether or where a film grows. Each surface is one small, ideal patch, which is taken to stay as it is. A rate is that of the most reactive site that was found, however scarce, so a face with few such sites can seem as reactive as one with many. Steps, grain boundaries, dirt, later reactions, the precursor's decomposition in the gas and the growth of nuclei are left out, so a ratio of first steps' rates isn't a film's selectivity. This method's transition states missed our check against measurements: r²SCAN+rVV10 put 18 of 19, mostly of small molecules on silicon and metals, lower against the gas than experiments do, and was off by 0.38 eV on average (76% of their mean size, or 3.7 decades in a rate at 250 °C), and rev-vdW-DF2 by 0.30 eV (59%). A second check judged r²SCAN+rVV10's mean errors by pass marks that we fixed beforehand. Its measurements are mostly of small molecules, and its desorptions mostly of weakly bound ones, near 200 K. The 55 free-energy barriers to desorption from metals were 22% off, mostly too high, which passes, but is no better than guessing one value for all (rev-vdW-DF2 was 30% off, mostly too low, and misses). Without Au and Ag r²SCAN+rVV10's error is 32%, which would miss. The 31 on bare oxides and graphite were 18% off, which passes (rev-vdW-DF2 was 29% off, and misses). The 20 prefactors of desorption were 1.5 decades off, mostly too high, which only just passes, but is no better than guessing one value for all. The 16 free-energy barriers to a first reaction on metals were 26% off, mostly too low, which misses (rev-vdW-DF2 was 26% off, mostly too low, and misses). The 14 free-energy barriers to a layer's decomposition on metals were 51% off, mostly too high, which misses, and is no better than guessing one value for all (rev-vdW-DF2 was 50% off, and misses). The worst was four times too high, in a perfect layer that left its fragments no free site, and 3 more layers gave no value. The 10 chances that a precursor reacts at a collision were 4.2 decades off, too high in 8, which misses, and is no better than guessing one value for all (rev-vdW-DF2 was 4.0 decades off, too high in 8, and misses). About half of those references are our estimates from the dose that saturates a face, whereas the calculation is for its best site. The 12 chances that H₂ or CH₄ reacts at a collision with a metal were 1.6 decades off, too high in 12, which passes (rev-vdW-DF2 was 1.0 decades off, too high in 10, and passes). The 43 full layers' densities were 27% off, which misses. On metals the outcome was right for 42 of 43 molecules that react on heating, and 18 of 27 that leave whole, which misses. Another 5 of its slowest cases hadn't ended. No rate was checked for a precursor of Mo, Ru or Hf, on a native oxide, or for any precursor on a layer. The SiO₂ slab isn't in its lowest form. The values here count from the slab as it was prepared, unless they say otherwise.", "definitions": "Energies are electronic ones, in eV, with no zero-point term. A binding energy, a top and a reaction energy count from the surface and the molecule apart, and are negative where they lie lower. A reaction's top is its highest saddle, or what stands in for one, and its products may lie higher still. Its barrier is that top above the whole molecule's bound state, as it's given. No barrier was searched between that state and the gas or a path's start, so the desorption barrier is taken as the binding's size. A reaction's values are those of the site where its path was followed, and its product may lie lower at another. A table of the fastest reaction's rates takes each method's own fastest at each temperature. But on a layer each reaction's way in from the gas was followed too, and gives the top where it's the harder step. A layer's loss counts from the intact layer, with any co-reactant apart. It's that of one of the better-held molecules, so a weaker one may go sooner, and the last ones later. A method that has no value for it is given r²SCAN+rVV10's in the fates. Those and the uptakes are a freshly dosed layer's, before any co-reactant. A star marks what is bound to the surface, and ·H a molecule or ligand that has taken up a hydrogen.", "rates": {"about": "Rates are by transition-state theory, from each named method's energies on r²SCAN+rVV10's structures, with a value for each temperature. The spread is the range of the methods' logarithms. rev-vdW-DF2 and optB88-vdW are close kin, so their agreement shows little. Gases are ideal, with their translation, rigid rotation, symmetry number and spin. Calculated vibrations are r²SCAN+rVV10's harmonic ones, of the whole molecule and of the surface's light atoms that it engages. A small imaginary one counts as real, and any under 50 cm⁻¹ is raised to that. Estimated vibrations come from a rule of ours, which turns a gas's rigid motions into soft vibrations and is fitted to calculated ones, so their prefactors are only typical ones. On 919 calculated states, most of them outside that fit, it misses the free energy's thermal part by 12% on average (about 13-fold in a rate at 280 °C), and by far more with bulky ligands, so it's shifted to match a like calculated state where there is one. For a bulky precursor that is bonded or reacting on an insulator's layer, that shift instead comes from fits of ours to how tightly its structure is held, made on about 4,000 calculated states. With each face left out in turn, they miss those states' thermal part by 5% on average (about threefold in a rate at 250 °C). They're less sure in the most crowded states, and at a top that is no saddle. On a conductor's layer the same fits are used, and are less sure, since they were made on insulators. They're corrected there by half of their mean miss on the clean face, for that precursor or else for others. Every site is taken to cover 0.2 nm², to match the calculated one, to ignore its neighbours and to trap each molecule that strikes it while it's empty. Desorption follows from that by detailed balance. “At once” marks a constant over kT/h, about 10¹³ s⁻¹, where this theory fails and no spread is given. A reaction's rate is how fast an unreacted site is converted for good, if that were its only reaction. A product can fall back until its by-product leaves, or until a further step uses it up, which is assumed to take a second. Only the time that a site spends unreacted is counted, so a rate can exceed that step's. A layer's group that leaves as a molecule counts as lost only once it's in the gas. An H atom that splits off an arriving molecule on a metal is assumed not to return. The rate includes the wait for a molecule, so it can't exceed the collisions, and methods that all reach that limit may still differ on the barrier. Tunnelling, other conformers and a weakly bound molecule's free gliding are left out, so the spread isn't the whole error. These are single steps on an ideal face, and not rates of growth.", "celsius": [150, 250, 350], "pressures_Pa": {"precursor": 10, "inhibitor": 100, "co-reactant": 100}}, "surfaces": {"W(110)": {"is": "bare W(110)", "work_function_eV": {"r²SCAN+rVV10": 4.99}}, "SiO₂": {"is": "amorphous SiO₂ with 4.1 OH per nm²", "note": "This is one patch of 1.5 nm² of one glass, whose sites differ from each other and from other patches'. It has strained small rings, and hollows about 5 Å deep.", "slab's_band_edges_from_the_vacuum_eV": {"r²SCAN+rVV10": {"highest_filled": -8.15, "lowest_empty": -1.93}, "HSE06-D3(BJ)": {"highest_filled": -9.09, "lowest_empty": -1.75}}}}, "precursor_on_the_clean_surfaces": {"W(110)": {"cell": "1.48 nm², 84 atoms before the gas, 3×3 k-points and 540 eV", "whole_molecule": {"held_by": "4 bonds between its Hf and the face's W and 3 bonds between its O and the face's W", "shortest_distances_Å": {"its Hf to the face's W": 2.79, "its O to the face's W": 2.07}, "its_most_stretched_bond": "Hf–O, by 13%", "bader_charge_of_the_bound_molecule_e": -0.53, "binding_energy_eV": {"r²SCAN+rVV10": -4.01, "rev-vdW-DF2": -3.39, "optB88-vdW": -3.57, "spread": "0.62 eV (15%)"}, "vibrations": "calculated", "desorption": {"log10_prefactor_per_second_at_250_C": 23.0, "log10_rate_constant_per_second": {"r²SCAN+rVV10": [-24.8, -15.6, -9.5], "rev-vdW-DF2": [-17.4, -9.7, -4.5], "optB88-vdW": [-19.6, -11.4, -5.9], "spread": [7.4, 5.9, 5.0]}}}, "fastest_reaction_by_r²SCAN+rVV10_at_250_C": {"equation": "Hf(OiPr)₄ → C₁₂H₂₇HfO₄* + H*, by C–H scission", "sort": "scission of one of its C–H bonds", "lengths_at_its_top_Å": {"C–H, parting": 1.47}, "bader_charge_of_the_gas's_atoms_at_its_end_e": -1.52, "reaction_energy_eV": {"r²SCAN+rVV10": -4.68, "rev-vdW-DF2": -3.93, "optB88-vdW": -4.0, "spread": "0.75 eV (16%)"}, "vibrations": "calculated and estimated", "log10_prefactor_per_second_at_250_C": 12.7}, "other_reactions": [{"equation": "Hf(OiPr)₄ → Hf(OiPr)₃* + OiPr*", "doubts": ["Some of these results are doubtful; see the notes after them."], "r²SCAN+rVV10": {"reaction_energy_eV": -3.89}, "notes_on_the_results": {"doubts": ["At 250 °C its product mostly falls back.", "A path with a saddle 0.23 eV lower was passed over, for its poorer product or its other stages.", "Its reaction energy is that of a lower form of the product, to which no way was calculated."]}}]}, "SiO₂": {"cell": "1.45 nm², 101 atoms before the gas, 1×1 k-points and 540 eV", "whole_molecule": {"held_by": "1 bond between its Hf and the face's O and 2 hydrogen bonds between its O and the face's H", "shortest_distances_Å": {"its Hf to the face's O": 2.4, "its O to the face's H": 1.46}, "its_most_stretched_bond": "Hf–O, by 5%", "bader_charge_of_the_bound_molecule_e": 0.12, "binding_energy_eV": {"r²SCAN+rVV10": -1.68, "rev-vdW-DF2": -1.48, "optB88-vdW": -1.9, "HSE06-D3(BJ)": -1.7, "ωB97M-V": -1.64, "spread": "0.42 eV (25%)"}, "vibrations": "calculated", "desorption": {"log10_prefactor_per_second_at_250_C": 21.3, "log10_rate_constant_per_second": {"r²SCAN+rVV10": [1.7, 5.5, 8.0], "rev-vdW-DF2": [4.1, 7.4, 9.6], "optB88-vdW": [-0.9, 3.3, 6.2], "HSE06-D3(BJ)": [1.5, 5.3, 7.8], "ωB97M-V": [2.2, 5.8, 8.3], "spread": [5.0, 4.1, 3.4]}}}, "fastest_reaction_by_r²SCAN+rVV10_at_250_C": {"equation": "O–H* + Hf(OiPr)₄ → O–Hf(OiPr)₃* + iPrOH", "doubts": ["Some of these results are doubtful; see the notes after them."], "sort": "exchange of its OiPr with the face's O–H", "lengths_at_its_top_Å": {"O–H, parting": 1.12, "H–O, forming": 1.31, "Hf–O, forming": 2.34}, "reaction_energy_with_the_by_product_in_the_gas_eV": {"r²SCAN+rVV10": -1.2, "rev-vdW-DF2": -1.12, "optB88-vdW": -1.41, "HSE06-D3(BJ)": -1.34, "ωB97M-V": -1.22, "spread": "0.29 eV (24%)"}, "desorption_barrier_of_the_by_product_eV": {"r²SCAN+rVV10": 0.94, "rev-vdW-DF2": 0.81, "optB88-vdW": 1.0, "HSE06-D3(BJ)": 0.83, "ωB97M-V": 0.94, "spread": "0.19 eV (20%)"}, "vibrations": "calculated", "log10_prefactor_per_second_at_250_C": 12.2, "notes_on_the_results": {"doubts": ["Another proposed path, which might be lower, came to nothing in DFT."]}}}}, "inhibitor_on_the_clean_surfaces": {"W(110)": {"cell": "1.13 nm², 64 atoms before the gas, 3×3 k-points and 510 eV", "whole_molecule": {"held_by": "2 bonds between its N and the face's W", "shortest_distances_Å": {"its N to the face's W": 2.38}, "its_most_stretched_bond": "Si–N, by 5%", "bader_charge_of_the_bound_molecule_e": -0.11, "binding_energy_eV": {"r²SCAN+rVV10": -1.95, "rev-vdW-DF2": -1.6, "optB88-vdW": -1.61, "spread": "0.35 eV (18%)"}, "vibrations": "calculated", "desorption": {"log10_prefactor_per_second_at_250_C": 20.9, "log10_rate_constant_per_second": {"r²SCAN+rVV10": [-1.4, 2.9, 5.7], "rev-vdW-DF2": [2.7, 6.2, 8.5], "optB88-vdW": [2.5, 6.1, 8.4], "spread": [4.1, 3.3, 2.8]}}}, "fastest_reaction_by_r²SCAN+rVV10_at_250_C": {"equation": "SiMe₂(NMe₂)₂ → C₆H₁₇N₂Si* + H*, by C–H scission", "sort": "scission of one of its C–H bonds", "lengths_at_its_top_Å": {"C–H, parting": 1.41}, "bader_charge_of_the_gas's_atoms_at_its_end_e": -0.96, "barrier_eV": {"r²SCAN+rVV10": 0.21, "rev-vdW-DF2": 0.23, "optB88-vdW": 0.34, "spread": "0.13 eV (62%)"}, "top_eV": {"r²SCAN+rVV10": -1.74, "rev-vdW-DF2": -1.37, "optB88-vdW": -1.27, "spread": "0.47 eV (27%)"}, "vibrations": "calculated and estimated", "log10_prefactor_per_second_at_250_C": 12.4}, "log10_rate_of_the_fastest_reaction_per_site_per_second": {"r²SCAN+rVV10": [5.3, 5.3, 5.2], "rev-vdW-DF2": [5.3, 5.3, 5.2], "optB88-vdW": [5.3, 5.3, 5.2], "spread": [0.0, 0.0, 0.0]}, "other_reactions": [{"equation": "SiMe₂(NMe₂)₂ → SiMe₂(NMe₂)* + NMe₂*", "doubts": ["Some of these results are doubtful; see the notes after them."], "notes_on_the_results": {"doubts": ["On its path the molecule comes near its periodic image, so the values include that contact.", "Its reaction energy is that of a lower form of the product, to which no way was calculated."]}}]}, "SiO₂": {"cell": "1.45 nm², 101 atoms before the gas, 1×1 k-points and 540 eV", "whole_molecule": {"held_by": "2 hydrogen bonds between its N and the face's H", "shortest_distances_Å": {"its N to the face's H": 1.6}, "bader_charge_of_the_bound_molecule_e": 0.17, "binding_energy_eV": {"r²SCAN+rVV10": -1.3, "rev-vdW-DF2": -1.23, "optB88-vdW": -1.45, "HSE06-D3(BJ)": -1.28, "ωB97M-V": -1.21, "spread": "0.24 eV (18%)"}, "vibrations": "calculated", "desorption": {"log10_prefactor_per_second_at_250_C": 20.2, "log10_rate_constant_per_second": {"r²SCAN+rVV10": [5.7, 8.5, 10.3], "rev-vdW-DF2": [6.5, 9.1, 10.9], "optB88-vdW": [3.9, 7.0, 9.1], "HSE06-D3(BJ)": [5.9, 8.6, 10.4], "ωB97M-V": [6.7, 9.3, 11.0], "spread": [2.8, 2.3, 1.9]}}}, "fastest_reaction_by_r²SCAN+rVV10_at_250_C": {"equation": "O–H* + SiMe₂(NMe₂)₂ → O–SiMe₂(NMe₂)* + HNMe₂", "sort": "exchange of its NMe₂ with the face's O–H", "lengths_at_its_top_Å": {"O–H, parting": 1.95, "H–N, forming": 1.02, "Si–O, forming": 2.2}, "barrier_eV": {"r²SCAN+rVV10": 0.5, "rev-vdW-DF2": 0.55, "optB88-vdW": 0.45, "HSE06-D3(BJ)": 0.6, "ωB97M-V": 0.35, "spread": "0.25 eV (50%)"}, "top_eV": {"r²SCAN+rVV10": -0.8, "rev-vdW-DF2": -0.68, "optB88-vdW": -0.99, "HSE06-D3(BJ)": -0.69, "ωB97M-V": -0.86, "spread": "0.31 eV (39%)"}, "desorption_barrier_of_the_by_product_eV": {"r²SCAN+rVV10": 0.41, "rev-vdW-DF2": 0.37, "optB88-vdW": 0.54, "HSE06-D3(BJ)": 0.41, "ωB97M-V": 0.45, "spread": "0.17 eV (41%)"}, "vibrations": "calculated", "log10_prefactor_per_second_at_250_C": 11.3}, "log10_rate_of_the_fastest_reaction_per_site_per_second": {"r²SCAN+rVV10": [3.6, 2.3, 1.4], "rev-vdW-DF2": [2.3, 1.2, 0.4], "optB88-vdW": [4.6, 4.1, 2.9], "HSE06-D3(BJ)": [2.3, 1.2, 0.4], "ωB97M-V": [4.4, 2.9, 1.8], "spread": [2.3, 2.9, 2.5]}}}, "inhibitor_layers": {"W(110)": {"form": "a layer of SiC₄H₁₂N and C₂H₆N from SiMe₂(NMe₂)₂, held by Si–W and N–W bonds (SiMe₂(NMe₂)₂ → SiC₄H₁₂N* + C₂H₆N*)", "molecules_in_the_cell": 2, "molecules_per_nm2": 1.3, "height_Å": 4.6, "bonds_to_the_face_of_its_largest_fragment": {"Si–W": {"for_each_molecule": 2.0, "mean_Å": 2.73}, "N–W": {"for_each_molecule": 1.0, "mean_Å": 2.28}}, "share_of_the_face_hidden_from_above": 0.83, "widest_opening_from_above_Å": 2.0, "widest_opening_with_one_missing_Å": 6.2, "energy_of_adding_the_first_eV": {"r²SCAN+rVV10": -3.34, "rev-vdW-DF2": -3.0, "optB88-vdW": -2.93, "spread": "0.41 eV (12%)"}, "loss_by_heat": {"equation": "C₄H₁₂NSi* → CH₃* + C₃H₉NSi*", "doubts": ["Only the scission of one of each molecule's Si–C bonds was searched. Its other bonds may part far sooner.", "Some of these results are doubtful; see the notes after them."], "top_eV": {"r²SCAN+rVV10": 0.74, "rev-vdW-DF2": 0.73, "optB88-vdW": 0.76, "spread": "0.03 eV (4%)"}, "reaction_energy_eV": {"r²SCAN+rVV10": 0.48, "rev-vdW-DF2": 0.46, "optB88-vdW": 0.49, "spread": "0.03 eV (6%)"}, "vibrations": "calculated and estimated", "log10_rate_of_crossing_its_top_per_molecule_per_second": {"r²SCAN+rVV10": [4.2, 5.9, 7.0], "rev-vdW-DF2": [4.4, 6.0, 7.1], "optB88-vdW": [4.0, 5.7, 6.9], "spread": [0.4, 0.3, 0.2]}, "notes_on_the_results": {"doubts": ["By r²SCAN+rVV10 at 250 °C its product mostly falls back, so its rate of crossing is an upper limit on its decomposing by this path.", "In C₄H₁₂NSi* → CH₃* + C₃H₉NSi* nothing was followed to the gas. Its products lie where the path ended, which may be far above their lowest places. So the molecule may decompose nearly as fast as it crosses that top."]}}, "loss_by_H₂O": {"equation": "C₄H₁₂NSi* + H₂O → C₄H₁₃NOSi + H*", "doubts": ["Some of these results are doubtful; see the notes after them."], "top_eV": {"r²SCAN+rVV10": -0.08, "rev-vdW-DF2": 0.04, "optB88-vdW": 0.07, "spread": "0.15 eV"}, "reaction_energy_with_the_by_product_in_the_gas_eV": {"r²SCAN+rVV10": 0.48, "rev-vdW-DF2": 0.45, "optB88-vdW": 0.45, "spread": "0.03 eV (6%)"}, "vibrations": "calculated", "log10_rate_per_molecule_per_second": {"r²SCAN+rVV10": [-5.7, -0.9, 2.3], "rev-vdW-DF2": [-2.1, 1.9, 2.4], "optB88-vdW": [-2.4, 1.7, 2.1], "spread": [3.6, 2.8, 0.3]}, "notes_on_the_results": {"doubts": ["Its path passes through a minimum at -1.71 eV in r²SCAN+rVV10, and its rate includes the wait there, with another state's vibrations standing in for that minimum's.", "The layer is crowded, in that its weakest molecule gains 0.4 eV less than a lone one in r²SCAN+rVV10. Any one molecule's loss can relieve that, so a fast loss may only thin the layer."]}}}, "SiO₂": {"form": "a layer of SiC₄H₁₂N from SiMe₂(NMe₂)₂, held by Si–O bonds, in place of some of the face's H (SiMe₂(NMe₂)₂ + H* → SiC₄H₁₂N* + C₂H₇N)", "molecules_in_the_cell": 3, "molecules_per_nm2": 2.1, "height_Å": 3.8, "bonds_to_the_face": {"Si–O": {"for_each_molecule": 1.0, "mean_Å": 1.68}}, "share_of_the_face_hidden_from_above": 0.74, "widest_opening_from_above_Å": 4.0, "widest_opening_with_one_missing_Å": 6.1, "face's_protons_left_in_the_cell": {"O–H": 3}, "energy_of_adding_the_first_eV": {"r²SCAN+rVV10": -1.47, "rev-vdW-DF2": -1.4, "optB88-vdW": -1.56, "HSE06-D3(BJ)": -1.49, "ωB97M-V": -1.41, "spread": "0.16 eV (11%)"}, "loss_by_heat": {"equation": "C₄H₁₂NOSi* + H* → C₄H₁₃NOSi", "doubts": ["Some of these results are doubtful; see the notes after them."], "top_eV": {"r²SCAN+rVV10": 2.06, "rev-vdW-DF2": 1.89, "optB88-vdW": 1.96, "HSE06-D3(BJ)": 2.03, "ωB97M-V": 2.03, "spread": "0.17 eV (8%)"}, "reaction_energy_with_the_by_product_in_the_gas_eV": {"r²SCAN+rVV10": 2.52, "rev-vdW-DF2": 2.26, "optB88-vdW": 2.59, "HSE06-D3(BJ)": 2.54, "ωB97M-V": 2.56, "spread": "0.33 eV (13%)"}, "vibrations": "calculated", "log10_rate_per_molecule_per_second": {"r²SCAN+rVV10": [-11.2, -6.6, -3.4], "rev-vdW-DF2": [-9.2, -4.9, -2.0], "optB88-vdW": [-10.5, -5.7, -2.6], "HSE06-D3(BJ)": [-10.9, -6.3, -3.2], "ωB97M-V": [-10.9, -6.3, -3.2], "spread": [2.0, 1.7, 1.4]}, "notes_on_the_results": {"doubts": ["Another proposed path, which might be lower, came to nothing in DFT.", "A path with a saddle 0.22 eV lower was passed over, for its poorer product or its other stages.", "The layer is crowded, in that its weakest molecule gains 0.5 eV less than a lone one in r²SCAN+rVV10. Any one molecule's loss can relieve that, so a fast loss may only thin the layer."]}}, "loss_by_H₂O": {"equation": "C₄H₁₂NSi* + H₂O → C₄H₁₃NOSi + H*", "doubts": ["Some of these results are doubtful; see the notes after them."], "top_eV": {"r²SCAN+rVV10": 0.93, "rev-vdW-DF2": 0.92, "optB88-vdW": 0.92, "HSE06-D3(BJ)": 1.05, "ωB97M-V": 1.04, "spread": "0.13 eV (14%)"}, "reaction_energy_with_the_by_product_in_the_gas_eV": {"r²SCAN+rVV10": 0.35, "rev-vdW-DF2": 0.25, "optB88-vdW": 0.52, "HSE06-D3(BJ)": 0.47, "ωB97M-V": 0.52, "spread": "0.27 eV (77%)"}, "vibrations": "calculated", "log10_rate_per_molecule_per_second": {"r²SCAN+rVV10": [-10.5, -8.3, -6.8], "rev-vdW-DF2": [-10.3, -8.2, -6.7], "optB88-vdW": [-10.3, -8.2, -6.7], "HSE06-D3(BJ)": [-11.8, -9.4, -7.7], "ωB97M-V": [-11.7, -9.3, -7.7], "spread": [1.5, 1.2, 1.0]}, "notes_on_the_results": {"doubts": ["The layer is crowded, in that its weakest molecule gains 0.5 eV less than a lone one in r²SCAN+rVV10. Any one molecule's loss can relieve that, so a fast loss may only thin the layer."]}}}}, "precursor_on_a_full_layer": {"W(110)": {"note": "These take the layer as given, though r²SCAN+rVV10 doesn't show it to stay at 150 or 250 or 350 °C.", "cell": "1.48 nm², with 138 atoms in the slab and its layer, 2×2 k-points and a cutoff of 540 eV", "whole_molecule": {"held_by": "no bond or hydrogen bond, going by distances", "shortest_distances_Å": {"its H to an inhibitor's H": 2.17}, "height_of_its_Hf_above_the_undisturbed_layer's_highest_heavy_atom_Å": 2.9, "bader_charge_of_the_bound_molecule_e": -0.02, "binding_energy_eV": {"r²SCAN+rVV10": -0.97, "rev-vdW-DF2": -0.82, "optB88-vdW": -1.21, "spread": "0.39 eV (40%)"}, "vibrations": "estimated", "desorption": {"log10_prefactor_per_second_at_250_C": 19.9, "log10_rate_constant_per_second": {"r²SCAN+rVV10": [9.6, 11.6, 12.9], "rev-vdW-DF2": [11.4, "at once", "at once"], "optB88-vdW": [6.8, 9.3, 11.0], "spread": [4.6, null, null]}}}, "fastest_reaction_by_r²SCAN+rVV10_at_250_C": {"equation": "Hf(OiPr)₄ → C₁₂H₂₇HfO₄* + H*, by C–H scission", "doubts": ["Some of these results are doubtful; see the notes after them."], "sort": "scission of one of its C–H bonds", "lengths_at_its_top_Å": {"C–H, parting": 1.52}, "barrier_eV": {"r²SCAN+rVV10": 1.42, "rev-vdW-DF2": 1.51, "optB88-vdW": 1.56, "spread": "0.14 eV (10%)"}, "top_eV": {"r²SCAN+rVV10": 0.45, "rev-vdW-DF2": 0.69, "optB88-vdW": 0.35, "spread": "0.34 eV (76%)"}, "reaction_energy_eV": {"r²SCAN+rVV10": -0.57, "rev-vdW-DF2": -0.23, "optB88-vdW": -0.61, "spread": "0.38 eV (67%)"}, "vibrations": "estimated", "log10_prefactor_per_second_at_250_C": 10.5, "notes_on_the_results": {"doubts": ["By r²SCAN+rVV10 at 250 °C its H could return within a second, so its rate holds only if that H is carried off.", "Its saddle wasn't followed down to the reactants and the products.", "The search moved inhibitors by up to 2.7 Å across the face, and the energies include that. No barrier to those moves was calculated, so the layer may block more than this shows."]}}, "log10_rate_of_the_fastest_reaction_per_site_per_second": {"r²SCAN+rVV10": [-9.8, -9.0, -8.4], "rev-vdW-DF2": [-12.6, -11.3, -10.4], "optB88-vdW": [-8.6, -8.0, -7.6], "spread": [4.0, 3.3, 2.8]}}, "SiO₂": {"cell": "1.45 nm², with 152 atoms in the slab and its layer, 1×1 k-points and a cutoff of 540 eV", "whole_molecule": {"held_by": "bonding of its Hf to an inhibitor's N", "shortest_distances_Å": {"its Hf to an inhibitor's N": 2.53}, "height_of_its_Hf_above_the_undisturbed_layer's_highest_heavy_atom_Å": 2.3, "bader_charge_of_the_bound_molecule_e": -0.05, "binding_energy_eV": {"r²SCAN+rVV10": -1.13, "rev-vdW-DF2": -0.91, "optB88-vdW": -1.3, "HSE06-D3(BJ)": -1.01, "ωB97M-V": -1.25, "spread": "0.39 eV (35%)"}, "vibrations": "estimated", "desorption": {"log10_prefactor_per_second_at_250_C": 20.8, "log10_rate_constant_per_second": {"r²SCAN+rVV10": [8.6, 10.9, 12.5], "rev-vdW-DF2": [11.2, "at once", "at once"], "optB88-vdW": [6.6, 9.4, 11.2], "HSE06-D3(BJ)": [10.1, 12.1, "at once"], "ωB97M-V": [7.2, 9.8, 11.6], "spread": [4.6, null, null]}}}, "log10_rate_of_the_fastest_reaction_per_site_per_second": {"r²SCAN+rVV10": [-2.6, -3.1, -3.3], "rev-vdW-DF2": [-6.3, -6.0, -5.8], "optB88-vdW": [1.3, 0.1, -0.7], "HSE06-D3(BJ)": [-4.4, -4.6, -4.6], "ωB97M-V": [0.6, -0.5, -1.2], "spread": [7.6, 6.1, 5.1]}, "other_reactions": [{"equation": "O–[C₄H₁₂NSi]* + Hf(OiPr)₄ → O–Hf(OiPr)₃* + [C₄H₁₂NSi]OiPr, where the inhibitor's group is in square brackets", "doubts": ["Some of these results are doubtful; see the notes after them."], "r²SCAN+rVV10": {"reaction_energy_with_the_by_product_in_the_gas_eV": -0.4}, "notes_on_the_results": {"doubts": ["Its saddle wasn't followed down to the reactants and the products."]}}]}}, "precursor_on_a_layer_with_one_molecule_missing": {"W(110)": {"note": "These take the layer as given, though r²SCAN+rVV10 doesn't show it to stay at 150 or 250 or 350 °C.", "cell": "1.48 nm², with 111 atoms in the slab and its layer, 2×2 k-points and a cutoff of 540 eV", "not_searched": ["No further reaction was searched, since in the learned potential the precursor reacts freely with the face itself."], "whole_molecule": {"held_by": "bonding of its O to the face's W and bonding of its Hf to the face's W", "shortest_distances_Å": {"its Hf to the face's W": 3.16, "its O to the face's W": 2.13}, "height_of_its_Hf_above_the_undisturbed_layer's_highest_heavy_atom_Å": -0.7, "bader_charge_of_the_bound_molecule_e": -0.28, "binding_energy_eV": {"r²SCAN+rVV10": -2.95, "rev-vdW-DF2": -2.41, "optB88-vdW": -2.77, "spread": "0.54 eV (18%)"}, "vibrations": "estimated", "desorption": {"log10_prefactor_per_second_at_250_C": 23.1, "log10_rate_constant_per_second": {"r²SCAN+rVV10": [-11.3, -4.7, -0.3], "rev-vdW-DF2": [-4.9, 0.5, 4.1], "optB88-vdW": [-9.1, -2.9, 1.2], "spread": [6.4, 5.2, 4.4]}}}, "fastest_reaction_by_r²SCAN+rVV10_at_250_C": {"equation": "Hf(OiPr)₄ → Hf(OiPr)₃* + OiPr*", "doubts": ["Some of these results are doubtful; see the notes after them."], "sort": "scission of its Hf–OiPr bond", "lengths_at_its_top_Å": {"Hf–O, parting": 2.52}, "barrier_eV": {"rev-vdW-DF2": 0.39, "optB88-vdW": 0.39}, "top_eV": {"r²SCAN+rVV10": -2.59, "rev-vdW-DF2": -2.02, "optB88-vdW": -2.37, "spread": "0.57 eV (22%)"}, "reaction_energy_eV": {"r²SCAN+rVV10": -2.77, "rev-vdW-DF2": -2.19, "optB88-vdW": -2.52, "spread": "0.58 eV (21%)"}, "vibrations": "estimated", "log10_prefactor_per_second_at_250_C": 11.8, "notes_on_the_results": {"doubts": ["By r²SCAN+rVV10 at 250 °C its product mostly falls back, so its rate rests on the assumed further step, and would be higher if that is quicker, as when its parts move apart on the metal or one of them desorbs."]}}, "log10_rate_of_the_fastest_reaction_per_site_per_second": {"r²SCAN+rVV10": [-2.5, -2.1, -1.8], "rev-vdW-DF2": [-2.9, -2.4, -2.4], "optB88-vdW": [-3.2, -2.7, -2.3], "spread": [0.7, 0.6, 0.6]}}, "SiO₂": {"cell": "1.45 nm², with 135 atoms in the slab and its layer, 1×1 k-points and a cutoff of 540 eV", "doubts": ["Some of these results are doubtful; see the notes after them."], "whole_molecule": {"held_by": "hydrogen bonding of its O to the face's H", "shortest_distances_Å": {"its O to the face's H": 1.67}, "height_of_its_Hf_above_the_undisturbed_layer's_highest_heavy_atom_Å": 0.1, "bader_charge_of_the_bound_molecule_e": 0.04, "binding_energy_eV": {"r²SCAN+rVV10": -1.13, "rev-vdW-DF2": -1.08, "optB88-vdW": -1.63, "HSE06-D3(BJ)": -1.31}, "vibrations": "estimated", "desorption": {"log10_prefactor_per_second_at_250_C": 19.9, "log10_rate_constant_per_second": {"r²SCAN+rVV10": [7.7, 10.1, 11.6], "rev-vdW-DF2": [8.3, 10.5, 12.0], "optB88-vdW": [1.8, 5.2, 7.6], "HSE06-D3(BJ)": [5.5, 8.3, 10.1], "ωB97M-V": [5.5, 8.2, 10.1], "spread": [6.5, 5.3, 4.4]}}}, "log10_rate_of_the_fastest_reaction_per_site_per_second": {"r²SCAN+rVV10": [4.1, 4.0, 3.2], "rev-vdW-DF2": [3.9, 2.6, 1.5], "optB88-vdW": [4.1, 4.1, 4.0], "HSE06-D3(BJ)": [4.1, 4.0, 3.4], "ωB97M-V": [4.1, 4.1, 3.9], "spread": [0.2, 1.5, 2.5]}, "other_reactions": [{"equation": "O–[C₄H₁₂NSi]* + Hf(OiPr)₄ → O–Hf(OiPr)₃* + [C₄H₁₂NSi]OiPr, where the inhibitor's group is in square brackets", "doubts": ["Some of these results are doubtful; see the notes after them."], "r²SCAN+rVV10": {"reaction_energy_with_the_by_product_in_the_gas_eV": 0.06}, "notes_on_the_results": {"doubts": ["Its saddle wasn't followed down to the reactants and the products.", "The search met a form of the layer that lies 0.35 eV below the one that it was given, and its energies count from that."]}}], "notes_on_the_results": {"doubts": ["The bound precursor comes within 2.8 Å of its periodic image, so its energy includes that contact.", "The search met a form of the layer that lies 0.30 eV below the one that it was given, and its energies count from that."]}}}, "comparison": {"about": "These are calculated steps on ideal slabs, and no forecast of whether or where a film grows, even where the methods agree. A rule that we built on such steps called 22 of 50 published cases of selective deposition rightly (44%), where always saying “no selectivity” gets 25. What follows comes from the same states as the rates above. The precursor's uptake is how often an empty site gains it for at least a second. Where the bound molecule stays that long, every collision is assumed to count, less any that a calculated saddle before that state turns back. Otherwise it's the collisions times the chance of its likeliest reaction that leaves its central atom there. It has a range where a product can fall back or carry that atom off, or where the whole molecule, if it ignored its neighbours, would fill most sites but leaves within a second, as the further step that uses that state up takes a second or no time. Where r²SCAN+rVV10 has a by-product leave within that second, its calculated exit is the further step, and gives no range. By our own criterion the inhibitor stays where a lone molecule takes the layer's form within 100 s at 100 Pa, and then can't return to the gas within a second. A form that loses an H to a metal, or an acidic one to a bare metallic nitride's N or a metal's adsorbed O (whose hop to the metal is assumed), stays instead unless it's over 0.2 eV uphill in free energy, with that H adsorbed or gone as H₂ at 0.1 Pa, and always where we lack the H's energy. The layer is then taken to be complete, unless heat removes one of its molecules, or takes one over the top of a scission on a metal (other than a β hydrogen's), within a second, which may only thin it, and the precursor then has no rate. Nor has it where a form that wouldn't last crosses such a top, or loses one of two fragments other than H, sooner than it returns to the gas. Otherwise, where no form stays the surface is taken to be clean, though a few molecules may still break there, and where only another form does, whose layer wasn't calculated, the precursor has no rate. A layer is full by our own cut-off on what a further molecule gains, and a missing molecule's site is as it was before the inhibitor came. Further bonds, cross-links and reactions of a molecule's leftover ligands are left out, and only a few sorts of loss were searched. A form that has given off a by-product is assumed not to return, though on a hydroxylated oxide it might, by taking a neighbouring OH's proton.", "the_inhibitor's_fate": {"W(110)": {"note": "These leave out a possible way of decomposing, which wasn't searched.", "r²SCAN+rVV10": ["thins or decomposes", "thins or decomposes", "thins or decomposes"], "rev-vdW-DF2": ["thins or decomposes", "thins or decomposes", "thins or decomposes"], "optB88-vdW": ["thins or decomposes", "thins or decomposes", "thins or decomposes"]}, "SiO₂": {"r²SCAN+rVV10": ["stays", "stays", "stays"], "rev-vdW-DF2": ["stays", "stays", "stays"], "optB88-vdW": ["stays", "stays", "stays"], "HSE06-D3(BJ)": ["stays", "stays", "stays"], "ωB97M-V": ["stays", "stays", "stays"]}}, "log10_of_the_precursor's_uptake_on_W(110)_over_that_on_SiO₂": {"without the inhibitor": {"r²SCAN+rVV10": [0.0, 0.0, 0.0], "rev-vdW-DF2": [0.0, 0.0, 0.2], "optB88-vdW": [0.0, 0.0, 0.0], "spread": [0.0, 0.0, 0.2]}}, "at_250_C": {"the inhibitor": "By r²SCAN+rVV10, on W(110) the inhibitor thins or decomposes, and on SiO₂ it stays. On W(110) heat breaks up a better-held molecule of the layer in very roughly 10^-6 s (C₄H₁₂NSi* → CH₃* + C₃H₉NSi*, +0.5 eV), though its fragments may rejoin. What that leaves can differ from the calculated gap. On W(110) H₂O removes a better-held molecule of the layer in about 10^1 s (C₄H₁₂NSi* + H₂O → C₄H₁₃NOSi + H*, +0.5 eV), which may only thin it, as it's crowded. What that leaves can differ from the calculated gap. On SiO₂ one more molecule would still lower the free energy, by up to 0.5 eV, so a real layer may be denser, and may block better. On SiO₂ each of its molecules keeps a reactive group on its Si, whose further reactions are left out.", "without the inhibitor": "By r²SCAN+rVV10, on W(110) the precursor binds by 4.0 eV and stays, and is assumed to be taken up at every collision, which is an upper limit, as any barrier on its way in is left out. On SiO₂ the precursor is taken up by reacting (O–H* + Hf(OiPr)₄ → O–Hf(OiPr)₃* + iPrOH), at about 10^4 s⁻¹. Its calculated uptake is within tenfold on the two by all 3 methods. It's over 1 s⁻¹ on both by all 3 methods."}}, "run_times": {"about": "Measured hours of all the calculations that this pair draws on, most of which other records share. A card is a GPU.", "programs": ["dft", "dft", "PET-MAD-S 1.6.0", "dft-python", "simple-dftd3 1.7"], "r²SCAN+rVV10": {"core_hours": 2563.86}, "rev-vdW-DF2": {"core_hours": 204.12}, "optB88-vdW": {"core_hours": 195.36}, "HSE06-D3(BJ)": {"core_hours": 42.61, "card_hours": 0.1}, "ωB97M-V": {"core_hours": 209.96, "card_hours": 0.19}, "searches, and other runs": {"core_hours": 740.19, "card_hours": 0.22}}}